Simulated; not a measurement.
{"formula": "RbKCrO4", "space_group": "P2_1/m", "property": "electric field gradients and quadrupole couplings", "method": {"name": "r²SCAN", "program": "dft", "known_error": "In our tests on 74 crystals, 83 quadrupole couplings of various elements lay typically 10% from the measured ones, and within 25% four times in five, though small ones can be far off."}, "notes": ["The gradients are for atoms at rest. Vzz is the tensor's principal value of largest size. A coupling is the size of eQVzz/h, for the isotope's tabulated quadrupole moment Q (Stone, IAEA, INDC(NDS)-0833, 2021). A site's number counts its element's sites in the structure's order.", "The remaining notes are on the crystal's structure and ground state.", "In a chromate or an alkali metal's vanadate, the gap in r²SCAN can be too wide, as four were by 15 to 23% in our tests."], "caution": "Some of these results are doubtful; see the notes after them.", "values": {"sites": {"Rb": {"Vzz_1e21_V_per_m2": -1.51, "asymmetry": 0.96, "isotope": "87Rb", "quadrupole_coupling_size_MHz": 4.86, "highest_NQR_line_MHz": 2.78}, "K": {"Vzz_1e21_V_per_m2": -2.2, "asymmetry": 0.7, "Vzz_axis": "towards a neighbouring O", "isotope": "39K", "quadrupole_coupling_size_MHz": 3.2, "highest_NQR_line_MHz": 1.73}, "Cr": {"Vzz_1e21_V_per_m2": 1.4, "asymmetry": 0.38, "isotope": "53Cr", "quadrupole_coupling_size_MHz": 5.09, "highest_NQR_line_MHz": 2.6}, "O1": {"Vzz_1e21_V_per_m2": 3.63, "asymmetry": 0.16, "isotope": "17O", "quadrupole_coupling_size_MHz": 2.25, "highest_NQR_line_MHz": 0.671}, "O2": {"Vzz_1e21_V_per_m2": 3.15, "asymmetry": 0.3, "isotope": "17O", "quadrupole_coupling_size_MHz": 1.95, "highest_NQR_line_MHz": 0.575}, "O3": {"Vzz_1e21_V_per_m2": 2.77, "asymmetry": 0.29, "isotope": "17O", "quadrupole_coupling_size_MHz": 1.71, "highest_NQR_line_MHz": 0.506}}}, "structure": {"cell": {"a": 5.435, "b": 5.892, "c": 7.962, "beta": 106.02}, "sites": [["Rb", "2e", 0.175, 0.25, 0.1141], ["K", "2e", 0.7948, 0.25, 0.4867], ["Cr", "2e", 0.3958, 0.25, 0.7324], ["O", "2e", 0.3106, 0.25, 0.515], ["O", "2e", 0.7094, 0.25, 0.8028], ["O", "4f", 0.2779, 0.0228, 0.7991]], "relaxed_in": "r²SCAN", "starting_structure": "a calculated one from the Alexandria database"}, "ground_state": {"method": "r²SCAN", "program": "dft", "energy_above_hull_meV_per_atom": 22, "magnetic_order": "none"}, "notes_on_the_results": {"notes": ["Where the asymmetry is near 1, Vzz's sign and axis say little."]}, "run_times": {"this_property": ["r²SCAN single point with electric field gradients (14 atoms, 168 k-points): 19 s on 4 vCPUs (Intel Xeon)."]}}